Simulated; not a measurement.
{"formula": "AgScTe2", "space_group": "P-3m1", "property": "large polarons", "method": {"name": "r²SCAN+rVV10, by Fröhlich's model and Feynman's solution of it, from the band masses, the Born charges and the vibrations at Γ, with the response to a field in r²SCAN", "program": "dft", "known_error": "In our tests on six simple semiconductors and halides, the electrons' coupling lay within 20% of the value that follows from measurements in five (listed by Devreese, arXiv:cond-mat/0004497) and was half of it in CuCl (whose measured phonon we took from memory), and holes, edges of d or f bands and compounds of Pb, Bi or Po weren't tested."}, "notes": ["Spin–orbit coupling is left out. Where an edge is made of the levels of Te, other than s levels, it can change that carrier's mass severalfold, and the other values change with the mass.", "Masses are in electron masses, at the polar phonons' energy from each band edge, and α is the Fröhlich coupling. The model leaves out short-range forces, which can trap a carrier whatever its α.", "The remaining notes are on the crystal's structure and ground state.", "r²SCAN+rVV10 puts Cu's and Ag's filled d levels too high, so such a compound's gap is typically 0.6 to 1.1 eV too narrow, and can close.", "With spin–orbit coupling a gap in r²SCAN+rVV10 is usually too narrow, so it needn't be nearer the real one than the gap without."], "caution": "Some of these results are doubtful; see the notes after them.", "structure": {"cell": {"a": 4.185, "c": 6.857}, "sites": [["Ag", "1a", 0, 0, 0], ["Sc", "1b", 0, 0, 0.5], ["Te", "2d", "1/3", "2/3", 0.2563]], "relaxed_in": "r²SCAN+rVV10", "starting_structure": "a calculated one from the Alexandria database"}, "values": {"electron_frohlich_coupling": 0.586, "electron_polaron_binding_meV": 13, "electron_polaron_mass_m_e": 0.55, "hole_frohlich_coupling": 0.397, "hole_polaron_binding_meV": 8.8, "hole_polaron_mass_m_e": 0.27, "mean_longitudinal_polar_phonon_meV": 22}, "ground_state": {"method": "r²SCAN+rVV10", "program": "dft", "energy_above_hull_meV_per_atom": 4, "magnetic_order": "none"}, "notes_on_the_results": {"notes": ["ε∞ is 14.09 and ε₀ is 25.4, and 1/ε∞ − 1/ε₀, as a mean over directions, is 0.0312. The longitudinal polar modes that screen most lie between 11 and 30 meV.", "Electrons, at L: the conductivity mass is 0.49, and α uses ⟨√m⟩² = 0.56. Summed over the polar modes, α is 0.59, and with a mean phonon of 22 meV the length √(ħ/2mω) is 17.6 Å. The polaron is bound by 13.1 meV, and its mass is 0.55. With the band's anisotropy, the coupling is taken to add to the polaron's mass as α = 0.69 would in a round band. By direction and band, the masses run from about 0.27 to 1.6 or more, so one mass stands for them only roughly.", "Holes, at A: the conductivity mass is 0.25, and α uses ⟨√m⟩² = 0.26, over 2 bands. Summed over the polar modes, α is 0.40, and with a mean phonon of 22 meV the length √(ħ/2mω) is 26.0 Å. The polaron is bound by 8.8 meV, and its mass is 0.27. By direction and band, the masses run from about 0.10 to 0.96 or more, so one mass stands for them only roughly.", "With so narrow a calculated gap, ε∞ and a light band's mass can be far off, and the polarons' values with them.", "Spin–orbit coupling more than halves the gap in r²SCAN+rVV10, so these values, which leave it out, may be far off."]}, "run_times": {"this_property": ["r²SCAN+rVV10 finite-difference Γ-point phonons with their ground state (4 atoms, 288 k-points): 9 s on 16 vCPUs (AMD EPYC).", "r²SCAN DFPT permittivity and Born charges with their ground state (4 atoms, 288 k-points, 972-point k-mesh for the density and further k-points of its own for the field's response): 1.9 min on 4 vCPUs (AMD EPYC).", "r²SCAN+rVV10 single point with band energies, 2 runs (4 atoms, 288 k-points): 9 s (bands at 56 k-points) and 11 s (bands at 98 k-points) on 4 vCPUs (AMD EPYC).", "Together these used 11 vCPU-minutes."]}}